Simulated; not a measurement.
{"formula": "AgBiS2", "space_group": "C2/c", "property": "spin–orbit splittings at the band edges", "method": {"name": "r²SCAN with spin–orbit coupling", "program": "dft", "known_error": "In our tests on 11 semiconductors with no atom heavier than tellurium, r²SCAN's split-off energies were typically 5% under the measured ones (in Carrier and Wei, arXiv:cond-mat/0403409), while its gaps are usually too narrow, and its spin splittings have had only one test against measurement (Sakano et al., arXiv:1205.3005)."}, "notes": ["The bands, and so the gap, were made self-consistent with spin–orbit coupling, with no atom moved.", "The crystal has an inversion, which with time reversal keeps every level twofold, so no band's spins are split.", "Coordinates of k are in the reciprocal axes of the conventional cell.", "The remaining notes are on the crystal's structure and ground state.", "r²SCAN puts Cu's and Ag's filled d levels too high, so such a compound's gap is typically 0.6 to 1.1 eV too narrow, and can close.", "With spin–orbit coupling a gap in r²SCAN is usually too narrow, so it needn't be nearer the real one than the gap without."], "values": {"r²SCAN_gap_without_the_coupling_eV": 1.33, "r²SCAN_gap_with_the_coupling_eV": 1.01, "valence_top_at": "Γ", "conduction_bottom_at": "near k = (0.79, 0, −0.06)", "valence_spin_splitting_meV": 0, "valence_spin_splitting_coefficient_α_eV_Å": 0, "conduction_spin_splitting_meV": 0, "conduction_spin_splitting_coefficient_α_eV_Å": 0}, "measured": ["Measured on AgBiS2 (alloy, Fm-3m): band gap 0.79 eV (photothermal deflection spectroscopy).", "Measured on AgBiS2 (alloy, Fm-3m): band gap 0.98 eV (295 K, UV-Vis-NIR absorption).", "Measured on AgBiS2 (phase not stated): band gap 0.9 eV (reflectivity)."], "structure": {"cell": {"a": 13, "b": 4.301, "c": 13.705, "beta": 99.47}, "sites": [["Ag", "4a", 0, 0, 0], ["Ag", "4e", 0, 0.5139, 0.25], ["Bi", "8f", 0.2475, 0.0273, 0.3752], ["S", "8f", 0.108, 0.3628, 0.9227], ["S", "8f", 0.1366, 0.1076, 0.1952]], "relaxed_in": "r²SCAN", "starting_structure": "a calculated one from the Alexandria database"}, "ground_state": {"method": "r²SCAN", "program": "dft", "energy_above_hull_meV_per_atom": 10, "magnetic_order": "none"}, "notes_on_the_results": {"notes": ["Without the coupling, the conduction edge at the zone-boundary point k = (1, 0, 0) has three levels within 273 meV. With it, the second pair of levels there lies 74 meV higher than the first, and the third 414 meV higher. The closest fit to one threefold level has a split-off energy of 150 meV. That doesn't count as a value, since the fit misses one of the levels by 74 meV.", "Without the coupling, the valence edge isn't a threefold level that lies clear of the other bands, so it gets no split-off energy.", "The remaining notes are on the crystal's structure and ground state.", "The crystal lies 10 meV per atom above another structure of this formula, one from our own calculations in space group P3_121."]}, "run_times": {"this_property": ["r²SCAN+SOC single point with band energies (16 atoms, 36 k-points, with a search for the band edges over many further k-points): 26 s on 16 vCPUs (AMD EPYC)."]}}